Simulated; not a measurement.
{"formula": "Cs4IrH6", "space_group": "R-3c", "property": "Bader charges", "method": {"name": "r²SCAN+rVV10, with Bader's analysis of the density", "program": "our DFT code", "known_error": "In our tests on over 100 crystals, our DFT code's and VASP's mean charges of an element differed by 0.01 e in the median, and by about 0.3 e at most, in perchlorates, where our DFT code's match a calculation with all the electrons."}, "notes": ["A Bader charge is not an oxidation state: in a salt it's usually smaller, and in an alloy it also counts how the atoms share the space.", "Our own script averages the atoms' charges, and gives any maximum of the density on a bond between two like atoms of a non-metal or metalloid to those atoms.", "Electrons between the atoms, as in an electride, count as an atom's unless the density has a maximum there.", "The values leave out spin–orbit coupling."], "values": {"mean_charges_e": {"Cs": 0.63, "Ir": 0.1, "H": -0.44}, "mean_basin_volumes_Å3": {"Cs": 51.6, "Ir": 20.3, "H": 12.6}}, "structure": {"cell": {"a": 11.852, "c": 14.909}, "sites": [["Cs", "6a", 0, 0, 0.25], ["Cs", "18e", 0.433, 0, 0.25], ["Ir", "6b", 0, 0, 0], ["H", "36f", 0.0373, 0.1305, 0.4346]], "relaxed_in": "r²SCAN+rVV10", "starting_structure": "a calculated one from the Alexandria database"}, "ground_state": {"method": "r²SCAN+rVV10", "program": "our DFT code", "energy_above_hull_meV_per_atom": 60, "magnetic_order": "none"}, "notes_on_the_results": {"notes": ["The remaining notes are on the crystal's structure and ground state.", "The ground state's Fermi level lies about 1.1 eV above a gap of about 1.0 eV, with 2 electrons between them for every 22 atoms."]}, "run_times": {"this_property": ["Our DFT code, r²SCAN+rVV10 single point with Bader charges (22 atoms, 175 k-points): 20 s on 16 vCPUs (Intel Xeon)."]}}